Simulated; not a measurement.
{"formula": "SrBiCr2O6", "space_group": "P1", "property": "band gap and magnetic moments under pressure", "method": {"name": "r²SCAN+U (U = 1 eV on Cr), from cells of slightly less and more volume with the shape and atoms relaxed, at 0 K", "program": "dft", "known_error": "In our tests of r²SCAN on nine mostly stiff crystals without moments, the gap's dE/d ln V was on average 1.0 eV from the measured one and its dE/dP 7 meV per GPa, though a soft crystal's error per GPa can be many times that, and those tests say nothing of a magnet's slopes."}, "notes": ["The slopes leave out spin–orbit coupling, which can change them.", "The remaining notes are on the crystal's structure and ground state.", "In our tests on oxides, the gap in r²SCAN with a U missed measured ones by 0.5 eV on average, and was about as often too wide as too narrow.", "r²SCAN+U can choose the wrong magnetic order, or give one to a crystal that really has none.", "With a U, an order of the d orbitals can distort a crystal far more than it really does."], "caution": "The crystal's structure or ground state is in some doubt; see the notes after the results.", "structure": {"cell": {"a": 5.424, "b": 5.447, "c": 5.48, "alpha": 119.68, "beta": 119.13, "gamma": 90.44}, "sites": [["Sr", "1a", 0, 0, 0], ["Bi", "1a", 0.5302, 0.4714, 0.9632], ["Cr", "1a", 0.2438, 0.7559, 0.5099], ["Cr", "1a", 0.7504, 0.2566, 0.502], ["O", "1a", 0.0343, 0.5126, 0.567], ["O", "1a", 0.4506, 0.0344, 0.4892], ["O", "1a", 0.5037, 0.0704, 0.0135], ["O", "1a", 0.5326, 0.5421, 0.5657], ["O", "1a", 0.933, 0.9634, 0.4599], ["O", "1a", 0.9643, 0.4667, 0.0115]], "relaxed_in": "r²SCAN+U (U = 1 eV on Cr)", "starting_structure": "a calculated one from the Alexandria database"}, "values": {"gap_slope_with_pressure_meV_per_GPa": -21.0, "gap_slope_with_log_volume_eV": 2.97, "least_direct_gap_slope_with_log_volume_eV": 1.92, "log_moment_slope_with_log_volume": 0.33, "hydrostatic_bulk_modulus_GPa": 141}, "ground_state": {"method": "r²SCAN+U", "program": "dft", "energy_above_hull_meV_per_atom": 40, "band_gap_eV": 0.33, "band_gap_with_spin_orbit_eV": 0.31, "magnetic_order": "antiferromagnetic", "kind_of_order_is_decided_in_this_method": false}, "notes_on_the_results": {"notes": ["With 1% less and more volume (steps of 0.01 in ln V), and the shape and atoms relaxed, in the same magnetic order, the pressure changes by +1.46 and −1.37 GPa, which is a bulk modulus of 141 GPa. Each 1% of volume changes a by 0.35%, b by 0.30% and c by 0.39%, and the angles too.", "The r²SCAN+U gap changes by −29 meV when squeezed and by +30 meV when stretched, so dE/d ln V is 2.97 eV and dE/dP is −21.0 meV per GPa.", "The least direct gap changes by −18 meV when squeezed and by +20 meV when stretched, so its dE/d ln V is 1.92 eV and its dE/dP is −13.5 meV per GPa.", "The integral of the spin density's size, which is 0.53 μB per atom, changes by −0.34% when squeezed and by +0.33% when stretched, so d ln m/d ln V is 0.33.", "The remaining notes are on the crystal's structure and ground state.", "The crystal's relaxation began in space group R3 with 10 atoms in the primitive cell, and didn't keep that symmetry.", "Against the structure on which the magnetic orders were first compared, the lowest one's relaxation strains the crystal by up to 1.5% and shifts atoms by up to 0.13 Å."]}, "run_times": {"this_property": ["r²SCAN+U relaxation in a fixed cell, 9 runs (20 atoms, 168 k-points, spin-polarised): from 44 s (1 step) to 6.7 min (8 steps) on 16 vCPUs, summing to 31 min.", "r²SCAN+U single point with band energies, 3 runs (20 atoms, 168 k-points, bands at 99 k-points, spin-polarised): 49 to 60 s each on 16 vCPUs (Intel Xeon), summing to 2.7 min.", "Together these used 8.9 vCPU-hours."]}}